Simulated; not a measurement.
{"formula": "Ca4TiN4", "space_group": "P-1", "property": "point defect", "of": {"defect": "interstitial N"}, "method": {"name": "r²SCAN supercell at one k-point, searched from several starting structures in PBEsol, relaxed in VASP, given its energies by single points in our DFT code, corrected for its size, and set against HSE06's band edges", "program": "VASP 6.6.1 for the supercells' structures, with our DFT code for their energies, our DFT code for the band edges and the permittivity, and pydefect 0.10.1 for the correction", "known_error": "This sort of defect wasn't checked systematically, but donors' levels deeper than 0.1 eV were 0.4 eV from measured ones on average, and anion vacancies' 0.6 eV; formation energies were 0.5 eV off for Schottky and Frenkel pairs, nearly all in halides, and a like calculation of neutral oxygen vacancies was 0.8 eV off. All those tests but the oxygen vacancies' had VASP's energies for the supercells, and not our DFT code's. The cells weren't relaxed again in our DFT code, which would usually change the energies only slightly. A capture's relaxation and emission peak are more sensitive to that."}, "notes": ["Charges from +3 to −3 were calculated, in a supercell of 54 atoms whose images lie 9.8 Å apart. There, at one mean-value k-point, away from Γ, VASP relaxed 25 defect structures with PBEsol, and then, with r²SCAN, the best at each charge that the defect held. A relaxation stops, often at its first step in the second functional, once it is predicted to gain under 4 meV more in the first or 8 meV in the second, and that gain is counted. One that runs out of steps may have up to 50 meV left. The size correction (after Kumagai and Oba) uses a static permittivity of 14.0 to 18.1 by axis.", "N₂ is taken as no richer than at 1000 K and 1 bar, and all else is at 0 K.", "The remaining notes are on the crystal's structure and ground state.", "The gap in r²SCAN is typically 20 to 30% too narrow, by our tests."], "caution": "Some of these results are doubtful; see the notes after them.", "structure": {"cell": {"a": 5.972, "b": 6.009, "c": 8.957, "alpha": 71.69, "beta": 79.55, "gamma": 67.97}, "sites": [["Ca", "2i", 0.2287, 0.4204, 0.3231], ["Ca", "2i", 0.2358, 0.9543, 0.1063], ["Ca", "2i", 0.2611, 0.7703, 0.5189], ["Ca", "2i", 0.2706, 0.5191, 0.9274], ["Ti", "2i", 0.284, 0.1523, 0.7435], ["N", "2i", 0.0294, 0.2916, 0.8898], ["N", "2i", 0.1186, 0.1674, 0.5718], ["N", "2i", 0.482, 0.3649, 0.696], ["N", "2i", 0.487, 0.824, 0.8639]], "relaxed_in": "r²SCAN", "starting_structure": "a measured one from the Crystallography Open Database"}, "values": {"host_band_gap_eV": 2.48, "stable_charges": [2, 1, 0, -1], "transition_levels": [{"charges": "+2/+1", "above_valence_band_eV": 0.18, "below_conduction_band_eV": 2.3}, {"charges": "+1/0", "above_valence_band_eV": 0.82, "below_conduction_band_eV": 1.67}, {"charges": "0/-1", "above_valence_band_eV": 1.68, "below_conduction_band_eV": 0.81}], "formation_energy_with_fermi_level_at_valence_band_top_eV": {"+3": 1.13, "+2": 0.52, "+1": 0.7, "0": 1.52, "-1": 3.19, "-2": 6.17, "-3": 8.39}, "formation_energy_with_fermi_level_in_mid_gap_eV": 1.52, "growth_for_these_energies": {"favours_the_defect": "most", "chemical_potentials_from_elements_at_0_K_eV": {"N": -1.03}, "in_equilibrium_with": ["N₂ gas at 1000 K and 1 bar"]}, "opposite_growth": {"chemical_potentials_from_elements_at_0_K_eV": {"N": -2.77}, "in_equilibrium_with": ["elemental Ca", "solid TiN from the Materials Project"], "adds_to_formation_energy_eV": 1.74}, "unpaired_electrons": {"+2": 1, "+1": 2, "0": 1, "-1": 0}}, "ground_state": {"method": "r²SCAN", "program": "our DFT code", "energy_above_hull_meV_per_atom": 0, "magnetic_order": "none"}, "notes_on_the_results": {"notes": ["Aligned by the mean electrostatic potential, HSE06's valence-band top lies 0.46 eV below r²SCAN's, and its conduction-band bottom 0.10 eV above r²SCAN's, whose gap is 1.93 eV with the supercell's settings. Unless it is said below, a deep level stays put while those edges move, so its depth changes by that edge's shift.", "The formation energies and levels are from single points in our DFT code with r²SCAN, at the same k-point, on the structures that VASP relaxed: the perfect cell's and the defect's at charges of +3, +2, +1, 0, −1, −2 and −3, and also as the trapped hole distorts it. The elements' energies are our DFT code's too, as the chemical potentials are. The structures, the spins, the orbitals that decide which states count and the relaxation that follows a capture are VASP's. So are r²SCAN's own gap and band edges above.", "At a charge of −1, it has 1 N at 1.50 Å. At a charge of 0, with one unpaired electron and 77% of the atoms' spin on two N, it has 1 N at 1.37 Å. At a charge of +1, with two unpaired electrons and 73% of the atoms' spin on two N, it has 1 N at 1.31 Å. At a charge of +2, with one unpaired electron and 58% of the atoms' spin on two N, it has 1 N at 1.26 Å.", "At a charge of −3 it or the atoms near it can rearrange, but the best such structure that was found misses being stable by 0.23 eV where it comes nearest: it has 1 Ti at 1.95 Å and 4 Ca at 2.26 to 2.48 Å, and 2 N atoms have moved 0.7 Å away from it.", "From its element at 0 K, whatever else that would form, it costs 1.03 eV less.", "That near the valence-band top, and at so high a charge, (+2/+1) may not lie in the gap at all, given the error of the correction for the cell's size.", "At a charge of +3, where it isn't stable, the last carriers may be the band's own, which only so small a cell holds near the defect. The level (+2/+1) lies inside r²SCAN's own valence band, and would leave the gap if it moved with that edge to HSE06's. Each charge's spin was chosen at a k-point that splits degenerate levels, and in PBEsol unless another came close there, so a higher one may be the true one. Only its likeliest places were calculated, so a lower one may have been missed. Only the nearest neighbours are listed, so longer bonds may be left out. HSE06 often makes so wide a gap too narrow, by a few tenths of an eV or, in the widest, by over 2 eV, so levels may lie further from one edge or both than is given, and one just inside the true gap may be missed. The edges' error also passes into the formation energies of charged states, and of those with a shallow or localised carrier.", "At some charges this defect may be lower with a carrier that traps itself beside it, since such a trap wasn't sought at every charge. So the values that this is likeliest to change aren't given, and the others are for the structures that were found."]}, "run_times": {"this_property": ["Our DFT code, r²SCAN single point, 10 runs: from 10 s (18 atoms, 32 k-points) to 79 s (55 atoms, 1 k-point, spin-polarised, charged cell) on 4 vCPUs, summing to 6.4 min.", "Our DFT code, HSE06 single point (18 atoms, 32 k-points): 2.0 min on 16 vCPUs (AMD EPYC).", "Our DFT code, r²SCAN single point with band energies (18 atoms, 75 k-points, bands at 4 k-points): 7 s on 16 vCPUs (AMD EPYC).", "Our DFT code, r²SCAN single point with band energies (18 atoms, 75 k-points, bands at 13 k-points): 69 s on 4 vCPUs (Intel Xeon).", "Our DFT code, r²SCAN DFPT Γ-point phonons, permittivity and Born charges with their ground state (18 atoms, 60 k-points, further k-points of its own for the field's response): 84 s on 16 vCPUs (AMD EPYC).", "pydefect, finite-size charge corrections, 38 runs: 1 to 3 s each on 4 vCPUs, summing to 84 s.", "Its runs, timed or not, include those on the perfect crystal, and any on an element, but not those behind its hull of competing phases."]}}